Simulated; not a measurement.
{"property": "core-level binding energies and their shifts (XPS)", "surface": "α-cristobalite SiO₂(101) with 4.9 single silanols per nm²", "species": "What this step leaves on the surface.", "step": "Co-reactant's ligand exchange, on α-cristobalite SiO₂(101) with 4.9 single silanols per nm²: first NiCp₂ binds at O–H and loses Cp as CpH; and in this step H₂S replaces the grafted group's Cp with SH, releasing CpH", "equation": "O–Ni(C₅H₅)* + H₂S → O–Ni(SH)* + CpH", "notation": "A star marks what is bound to the surface. The atoms before a grafted atom count the surface's hydrogens that its ligands have taken, and it may be bonded to more. Cp is cyclopentadienyl.", "molecules": ["NiCp₂, bis(cyclopentadienyl)nickel", "H₂S, hydrogen sulfide", "CpH, cyclopentadiene"], "structure_from": "r²SCAN+rVV10 in our DFT code relaxed it, after a search with a learned potential. Nothing here shows that the step occurs, and the product may have lower forms.", "series": ["Core levels after a step on α-cristobalite SiO₂(101) with 4.9 single silanols per nm²: first M(C₅H₅)₂ binds at O–H and loses Cp as CpH; and in this step H₂S replaces the grafted group's Cp with SH, releasing CpH, changing the central atom M", "Core levels after a step on α-cristobalite SiO₂(101) with 4.9 single silanols per nm²: first NiL₂ binds at O–H and loses L as HL; and in this step H₂S replaces the grafted group's L with SH, releasing HL, changing the ligand L", "Core levels after a step on α-cristobalite SiO₂(101) with 4.9 single silanols per nm²: first NiCp₂ binds at O–H and loses Cp as CpH; and in this step HY replaces the grafted group's Cp with Y, releasing CpH, changing the molecule HY"], "slab": "The slab was cut from the bulk crystal, with two sheets of tetrahedra. Its lowest layers are held at the bulk's places, and their cut bonds are capped with H. Its top was annealed with the learned potential PET-MAD-S 1.6, and r²SCAN+rVV10 then chose among several forms. Here its cell has 64 O, 32 Si, 16 H, Ni and S in all, on 1.63 nm², which makes 0.61 of the added species per nm².", "definition": "A binding energy is the energy that takes one electron out of that atom's core shell, with the other electrons relaxed and the nuclei held, as in the main line of an X-ray photoelectron spectrum (XPS). It counts from the clean face's vacuum level, with the substrate's own lines held where they are on the clean face, as spectra are aligned in practice. A measured spectrum counts from the sample's Fermi level, and so lies several eV lower, so it's the distances between the lines here, the substrate's included, that compare with one. A shift is this line less the other, so that a positive one is a higher binding energy. Its initial-state part is the change in the depth of the shell's Kohn–Sham level without a hole, and its final-state part is the rest, which is negative where the hole is better screened. Satellites, multiplets and vibrations are left out.", "method": "Plane-wave PAW DFT in VASP 6.6.1, in r²SCAN, HSE06 and PBEsol, all on that one structure, with a cutoff of 450 eV, real-space projectors, Gaussian smearing of 0.05 eV, the Γ point, and the Coulomb kernel cut off across the vacuum. The PAW files are O, Si_GW, H, Ni and S_GW. Each energy is the difference of two self-consistent total energies, with and without the hole (ΔSCF). The hole is spherical and has no spin, and the rest of the core is frozen. The runs are spin-polarised, with the total moment held at 2 μB. The electron leaves the slab. Our own classical correction turns the thin slab, with a hole in every cell, into a thick solid with one hole. It treats the hole as a charge in a layered dielectric (after Komsa and Pasquarello, Phys. Rev. Lett. 110, 095505, 2013), whose permittivity is the slab's own answer to a field in r²SCAN. With a hole the bands' fillings are held, with few or no empty bands, so VASP's warnings of too few bands and of their order are expected. The energy is minimised until a step gains under 3 meV, or for at most 21 steps (twice, if those still gain over 30), in PBEsol from the ground state's orbitals, and then in each other functional from the last one's. That aims at the state which grows out of the ground state, though where the hole pulls an empty level down, electrons can drift into it. Charges are Bader's, from critic2, and count the hole's own. They're only a rough guide to a shift, since a hole makes its atom's basin swell, and the border between two atoms of one element moves easily. So a species' gain of Bader electrons overstates what the hole draws from the slab, most of all where its atom is bonded to the surface. A bond here is a distance within about 0.4 Å of the sum of two covalent radii.", "scale": "The calculation gives only differences, so each functional is made to match one measured line of each element, which no shift depends on: Ni 2p3/2 at 852.8 eV from the Fermi level in NiAl (as given by Hsu et al., 1988), with HSE06 made to match r²SCAN on Ni(CO)4 gas instead; S 2p3/2 at 170.2 eV in H2S gas (as given by Jolly, 1980); O 1s at 539.9 eV in H2O gas (as given by Ozaki et al., 2016); Si 2p3/2 at 107.1 eV in SiH4 gas (our estimate from the 107.3 eV that Ozaki et al., 2016 give for Si 2p, which we take for the doublet's centre). ", "known_errors": "Our lab check was on OH, water and small molecules on oxides, half of them on TiO₂. r²SCAN missed 14 measured shifts between two lines of one element in one sample by 0.30 eV on average, or 11% of their mean size (HSE06 by 0.31 eV and PBEsol by 0.29 eV), and by 1.1 at most, and had the right sign in 14 of the 14 of 0.2 eV or more. It missed 4 distances between lines of unlike elements by 0.34 eV on average, or 0.16% (HSE06 by 0.26 eV and PBEsol by 0.53 eV), and by 0.5 at most. That met our own marks. It had no case like this one, with such a species on this sort of substrate, so these values' errors may be larger. A transition metal's own line in a compound is less sure: r²SCAN missed 6 measured shifts of Ti, Cr, Fe and Co between gases by 0.45 eV on average, or 18% (HSE06 by 0.30 eV). The scale of Ni is set in a metallic crystal, and carries over to other materials less well. On such scales r²SCAN's binding energies of gases were off from measurements by -0.1 to +0.1 eV for Sn, -1.2 to -0.3 eV for Ti, -1.1 to -0.3 eV for Cr, +0.3 to +0.4 eV for Fe and +0.2 to +0.9 eV for Co (at most 0.3%), and no other element was tested. A distance between such a line and another element's has that error too, and shifts between like compounds should be surer. On the molecules by which we chose the PAW files, r²SCAN's shifts differed on average from those of all-electron PySCF, whose whole core relaxes, by 0.08 eV for Ni (8%; 3 molecules; 0.23 eV in the final-state part alone), 0.29 eV for S (6%; 6 molecules; 0.05 eV in the final-state part alone), 0.03 eV for O (2%; 8 molecules; 0.05 eV in the final-state part alone) and 0.18 eV for Si (7%; 6 molecules; 0.11 eV in the final-state part alone). In tests on a few insulators and semiconductors, a line moved by 0.03 eV on average and 0.16 at most with the holes twice as far apart, at the same coverage (21 holes, in PBEsol); by 0.03 eV on average and 0.10 at most with a thicker slab (9 holes, in PBEsol); by 0.01 eV on average and 0.08 at most with a finer k-mesh (15 holes, in PBEsol); by 0.03 eV on average and 0.13 at most with a cutoff of 600 eV and exact projectors (9 holes, in r²SCAN). Between our thin slabs of one compound, the distance of the substrate's own lines from each other varies by up to about 0.4 eV (0.7 in SrTiO₃). No shift of a surface species from a free molecule was checked against measurements, and such a one also has the error of the face's vacuum level. The lines are for this coverage, and include the field of the species in the other cells. In three PBEsol tests outside metals, a quarter of the coverage moved a line by 0.14 to 0.37 eV, or 14 to 27% of the species' change to the vacuum level. A line also depends on its structure: bonds 0.02 Å shorter moved one molecule's Hf 4f by 0.22 eV.", "substrate": {"about": "Its own lines are of a hole on one atom near the clean slab's middle, which is only 4 Å under its outermost atoms, moved by their initial-state shifts to the mean of that element's atoms there.", "binding_energy_eV": {"Si 2p3/2": {"r²SCAN": 108.64, "HSE06": 108.69, "PBEsol": 108.4}, "O 1s": {"r²SCAN": 537.97, "HSE06": 537.95, "PBEsol": 537.94}}, "electronic_permittivity_in_the_slab's_middle_in_r²SCAN": 2.2, "change_of_the_vacuum_level_from_the_clean_face's_in_r²SCAN_eV": -0.18}, "lines": [{"line": "Ni 2p3/2", "atom": "Ni1", "which_is": "Ni in HNiS, bonded to S, and to 2 O of the surface", "atoms_like_it_with_itself": 1, "bond_lengths_ang": {"S": [2.13], "surface O": [1.8, 2.09]}, "height_over_the_clean_face's_outermost_heavy_atom_ang": 0.7, "doubt": "Its energy was slow to settle, probably as electrons drifted into a level that the hole pulls down. So every functional's value may include some or all of that transfer, and a measured line may be split, or lie higher. The atom has a moment, so its measured line is split by the hole's spin, and this is only about the mean of those parts. The functionals differ by over 1 eV, which is far more than usual.", "binding_energy_eV": {"r²SCAN": 861.17, "HSE06": 862.22, "PBEsol": 860.38}, "shifts": [{"from": "free Ni(CO)4's Ni bonded to 4 C", "eV": {"r²SCAN": -0.65, "HSE06": 0.4, "PBEsol": -1.39}, "initial-state_part_in_r²SCAN_eV": 0.31, "final-state_part_in_r²SCAN_eV": -0.96}], "in_r²SCAN": {"bader_charge_without_and_with_the_hole_e": [1.01, 0.91], "species'_gain_of_bader_electrons_with_the_hole": 0.57, "moment_without_and_with_the_hole_muB": [1.57, 0.42], "correction_for_the_hole's_images_already_included_eV": 2.12}}, {"line": "S 2p3/2", "atom": "S2", "which_is": "S in HNiS, bonded to H and Ni", "atoms_like_it_with_itself": 1, "bond_lengths_ang": {"H": [1.34], "Ni": [2.13]}, "hydrogen_bonds": ["accepted from O, 2.32 Å from the H"], "height_over_the_clean_face's_outermost_heavy_atom_ang": 2.2, "binding_energy_eV": {"r²SCAN": 168.57, "HSE06": 168.57, "PBEsol": 168.58}, "shifts": [{"from": "free H2S's S bonded to 2 H", "eV": {"r²SCAN": -1.63, "HSE06": -1.63, "PBEsol": -1.62}, "initial-state_part_in_r²SCAN_eV": 0.39, "final-state_part_in_r²SCAN_eV": -2.02}], "in_r²SCAN": {"bader_charge_without_and_with_the_hole_e": [-0.34, -0.23], "species'_gain_of_bader_electrons_with_the_hole": 0.31, "moment_without_and_with_the_hole_muB": [0.14, 0.03], "correction_for_the_hole's_images_already_included_eV": 2.21}}, {"line": "O 1s", "atom": "O3", "which_is": "surface O bonded to H and Si, and to Ni of the species", "atoms_like_it_with_itself": 1, "bond_lengths_ang": {"H": [0.97], "Si": [1.68], "species Ni": [2.09]}, "height_over_the_clean_face's_outermost_heavy_atom_ang": -0.3, "binding_energy_eV": {"r²SCAN": 539.81, "HSE06": 539.86, "PBEsol": 539.64}, "shifts": [{"from": "the substrate's own line", "eV": {"r²SCAN": 1.84, "HSE06": 1.91, "PBEsol": 1.7}, "initial-state_part_in_r²SCAN_eV": 1.66, "final-state_part_in_r²SCAN_eV": 0.18}], "in_r²SCAN": {"bader_charge_without_and_with_the_hole_e": [-1.4, -0.89], "correction_for_the_hole's_images_already_included_eV": 2.04}}, {"line": "O 1s", "atom": "O4", "which_is": "surface O bonded to Si, and to Ni of the species", "atoms_like_it_with_itself": 1, "bond_lengths_ang": {"Si": [1.6], "species Ni": [1.8]}, "hydrogen_bonds": ["accepted from O, 2.30 Å from the H"], "height_over_the_clean_face's_outermost_heavy_atom_ang": 0.0, "binding_energy_eV": {"r²SCAN": 536.75, "HSE06": 536.74, "PBEsol": 536.81}, "shifts": [{"from": "the substrate's own line", "eV": {"r²SCAN": -1.23, "HSE06": -1.21, "PBEsol": -1.14}, "initial-state_part_in_r²SCAN_eV": -0.39, "final-state_part_in_r²SCAN_eV": -0.84}], "in_r²SCAN": {"bader_charge_without_and_with_the_hole_e": [-1.42, -0.83], "moment_without_and_with_the_hole_muB": [0.11, 0.01], "correction_for_the_hole's_images_already_included_eV": 2.07}}], "agreement_of_the_functionals": {"shifts_whose_sign_they_agree_on": 3, "shifts_whose_sign_they_disagree_on": 1, "their_mean_span": "0.53 eV, or 39% of the shifts' mean size"}, "clean_face's_top_atoms'_binding_energies_in_r²SCAN_eV": ["O bonded to H and Si, 0.3 Å deep: 538.52", "O bonded to 2 Si, 1.3 Å deep: 538.13", "O bonded to 2 Si, 1.9 Å deep: 538.04", "O bonded to 2 Si, 2.9 Å deep: 537.98"], "structure": {"about": "In Å, with z along the outward normal. The atoms with lines are numbered, and the rest of the species and the slab's nearest atoms follow.", "cell_ang": [[12.857, 0.0, 0.0], [-2.052, 12.692, 0.0], [0.0, 0.0, 22.0]], "atoms": ["Ni1 0.00 0.00 0.00", "S2 1.18 -0.95 1.51", "O3 -0.32 -1.82 -0.99", "O4 -0.58 1.51 -0.78", "H 1.27 0.07 2.38", "H -0.35 -2.48 -0.29", "Si -0.29 2.35 -2.12", "Si -0.43 -2.46 -2.53", "H -2.88 1.45 -0.78", "H 2.93 -1.31 0.02", "O 0.13 -1.34 -3.52", "O -1.63 3.20 -2.49", "O -0.01 1.30 -3.34", "O 0.42 -3.82 -2.55", "O -1.95 -2.87 -2.86", "O 0.95 3.38 -2.02", "O 2.11 0.02 -2.43", "O 3.32 -1.70 -0.78", "O -3.81 1.42 -1.06", "Si 0.97 0.06 -3.58", "O -3.23 -0.64 -2.65"]}, "run_times": ["the ground state of a slab in VASP, in PBEsol and then r²SCAN and then HSE06, with its answer to a field (114 atoms): 3,070 s on 16 vCPUs (AMD EPYC).", "a core hole of a slab in VASP, in PBEsol and then r²SCAN and then HSE06, 4 runs (114 atoms): 1,217 to 1,746 s each on 16 vCPUs (AMD EPYC, Intel Xeon)."]}